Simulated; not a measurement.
{"formula": "BaErAgSe3", "space_group": "Cmcm", "property": "lattice thermal conductivity", "of": {"temperature_K": 600}, "method": {"name": "the phonons' Boltzmann equation with three-phonon, four-phonon and isotope scattering, and wave-like tunnelling between branches, on forces from r²SCAN+rVV10", "program": "Our DFT code, phono3py 4.13 and FourPhonon 1.3, with our own scripts for the force constants", "known_error": "In our tests near 300 K, some in PBEsol, crystals that were too anharmonic for this method or had imaginary modes came out at 0.3 to 4 times the measured value."}, "notes": ["The crystal is taken as perfectly ordered, and any mixing of its elements on one kind of site, as in a solid solution, would usually lower the conductivity, and greatly if their masses differ widely.", "An element's sites are numbered in the order in which the structure lists them.", "Wavevectors q are in the reciprocal axes of the conventional cell.", "Our tests of these vibrations against measurement had no crystal with a partly filled 4f shell in the core.", "The remaining notes are on the crystal's structure and ground state.", "Er is calculated as trivalent, with its 4f electrons held in the core, so their moment and levels are left out. Its PAW file is pslibrary's, regenerated with an added f projector that was set by agreement with VASP.", "r²SCAN+rVV10 puts Cu's and Ag's filled d levels too high, so such a compound's gap is typically 0.6 to 1.1 eV too narrow, and can close."], "caution": "Some of these results are doubtful; see the notes after them.", "values": {"conductivity_W_per_m_K": null}, "structure": {"cell": {"a": 4.225, "b": 14.076, "c": 10.598}, "sites": [["Ag", "4c", 0, 0.4678, 0.25], ["Ba", "4c", 0, 0.7507, 0.25], ["Er", "4a", 0, 0, 0], ["Se", "4c", 0, 0.0782, 0.25], ["Se", "8f", 0, 0.3641, 0.0473]], "relaxed_in": "r²SCAN+rVV10", "starting_structure": "a calculated one from the Open Quantum Materials Database"}, "ground_state": {"method": "r²SCAN+rVV10", "program": "our DFT code", "energy_above_hull_meV_per_atom": 0, "magnetic_order_without_4f_moments": "none"}, "notes_on_the_results": {"notes": ["The conductivity isn't settled, since in displacements as large as thermal motion's at 600 K the cubic forces are 30.2% of the harmonic ones, and we trust force constants of the lattice at rest only up to 30%. Its phonons' widths are on average 5.4% of their frequencies. The fitted force constants give no imaginary phonon.", "The solution itself came to 0.87 W/(m K), as a mean over directions. That and the figures below may be far off, and count as no values. In our tests, crystals that were too anharmonic mostly came out at 0.4 to 0.9 times their measured conductivities, but CuI at 4 times. The force constants were fitted to the forces in 118 randomly displaced supercells, with Born charges found by perturbation theory in our DFT code with r²SCAN.", "By direction, the solution came to 1.19 W/(m K) along a, 0.66 along b and 0.77 along c.", "The heat capacity is 1.57 MJ/(m³ K). In displacements as large as classical thermal motion's, the cubic forces are 30% of the harmonic ones. The strongest bonds set that figure, which says little of a loosely held atom. Over all the modes, most of which carry little heat, the phonons' widths are on average 5.4% of their frequencies, and would be 3.6% without four-phonon scattering. Four-phonon collisions make 18% of the scattering of those that carry the heat.", "Half of the heat is carried by phonons below 34 cm⁻¹, and nine tenths below 93, in a spectrum that reaches 198. Half is carried by free paths of over 11 nm, in modes that hold 0.97% of the heat capacity. Half is carried by phonons that are faster than 1.8 km/s, and half by those that live longer than 6.0 ps. These medians follow whichever modes still carry the heat, so more scattering can raise them.", "By frequency, in steps of 20 cm⁻¹ from zero, the shares of the heat are 19, 40, 20, 7, 6 and 4%, with 4% above 120. By branch, counted from the lowest at each wavevector, the first 6 carry 21, 21, 26, 5, 5 and 1%, and the other 30 together 21%.", "These are the 8 modes with the largest shares of the heat on this mesh of 750 wavevectors, each with its number of equivalent wavevectors, its frequency, speed and lifetime, and their joint share: branch 3 at q = (0, 1/5, 0), ×2, 16 cm⁻¹, 3.3 km/s, 51 ps, 4.0%; branch 3 at q = (1/15, 0, 0), ×2, 20 cm⁻¹, 3.8 km/s, 33 ps, 3.9%; branch 2 at q = (1/15, 1/5, 0), ×4, 14 cm⁻¹, 1.9 km/s, 62 ps, 3.0%; branch 3 at q = (1/15, 0, 1/5), ×4, 30 cm⁻¹, 3.4 km/s, 11 ps, 2.2%; branch 3 at q = (1/15, 1/5, 1/5), ×8, 33 cm⁻¹, 3.3 km/s, 6.8 ps, 2.0%; branch 3 at q = (1/15, 1/5, 0), ×4, 27 cm⁻¹, 3.7 km/s, 10 ps, 1.9%; branch 1 at q = (0, 1/5, 1/5), ×4, 15 cm⁻¹, 1.9 km/s, 28 ps, 1.7%; branch 3 at q = (0, 0, 1/5), ×2, 24 cm⁻¹, 3.6 km/s, 12 ps, 1.6%. The modes nearest Γ also stand for the longer waves that the mesh misses, so their shares, and those of the lowest frequencies, depend on the mesh. The four-phonon rates are sampled at random, so the lifetime and share of a mode that is scattered mostly that way can be far off.", "It would be 21% higher without four-phonon scattering, the same with one isotope of each element, and the same by relaxation times, which treat every collision as resisting the flow. Tunnelling between modes gives 15% of it, or 0.14 W/(m K), which is left out of the shares of the heat above. Our own correction for the longest sound waves, which phono3py's mesh samples poorly, gives 10% of the conductivity. In grains of 100 nm, whose walls scatter every phonon, it is 0.73 W/(m K), or 84% as much. That includes 0.14 W/(m K) of tunnelling, which was calculated again with the walls' scattering added to the modes' widths. Of the heat in those grains, tunnelling aside, half is carried below 39 cm⁻¹ and nine tenths below 99, and the lowest three branches carry 61%. With tunnelling, the conductivity within such a grain is 1.00 W/(m K) along a, 0.52 along b and 0.68 along c. Tunnelling isn't calculated again for the mean values without four-phonon scattering and with one isotope of each element, but is held at 0.14 W/(m K).", "By the fitted force constants, the lowest optical mode at Γ is 46 cm⁻¹, with 36% of its kinetic energy on Er, 30% on Ba and 29% on Se (25% on Se2); and the lowest mode of the waves that double the cell, at q = (0, 0, 1/2), is 26 cm⁻¹, moving the atoms mostly along b, with 36% of its kinetic energy on Se (24% on Se2 and 11% on Se1), 24% on Er, 24% on Ba and 16% on Ag. Under 40 cm⁻¹ the fit can be off by tens of cm⁻¹, and can hide a weak instability. A mode can be low because its atoms are heavy, so these shares needn't show which atom is held most loosely.", "At 600 K its phonons are strongly damped. Heat then also shifts their frequencies, which is left out, and can change the value by a third or more. The 4f levels of Er, which scatter phonons and hold heat in a real crystal, are left out.", "A separate calculation of its harmonic spectrum, by frozen waves, found no imaginary mode at its own wavevectors."]}, "run_times": {"this_property": ["Drawing of randomly displaced supercells: 2 s on 4 vCPUs (Intel Xeon).", "Our DFT code, r²SCAN+rVV10 single point, 122 runs: from 11 s (36 atoms, 2×2×2 k-mesh) to 83 s (60 atoms, 24 k-points) on 16 vCPUs, summing to 45 min.", "Our DFT code, r²SCAN DFPT permittivity and Born charges with their ground state (12 atoms, 81 k-points, 768-point k-mesh for the field's response in a reduced basis): 7.1 min on 16 vCPUs (AMD EPYC).", "phono3py and FourPhonon, phonon Boltzmann transport with three-phonon scattering and randomly sampled four-phonon processes, after a fit of force constants to given forces (12 atoms, 750 three-phonon q-points): 5.5 min on 16 vCPUs (AMD EPYC).", "Together these used 15 vCPU-hours."]}}